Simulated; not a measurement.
{"formula": "MgZr(BO3)2", "space_group": "R-3", "property": "electric field gradients and quadrupole couplings", "method": {"name": "r²SCAN", "program": "dft", "known_error": "In our tests on 74 crystals, 83 quadrupole couplings of various elements lay typically 10% from the measured ones, and within 25% four times in five, though small ones can be far off."}, "notes": ["The gradients are for atoms at rest. Vzz is the tensor's principal value of largest size. A coupling is the size of eQVzz/h, for the isotope's tabulated quadrupole moment Q (Stone, IAEA, INDC(NDS)-0833, 2021).", "The remaining notes are on the crystal's structure and ground state.", "The gap in r²SCAN is typically 20 to 30% too narrow, by our tests."], "caution": "Some of these results are doubtful; see the notes after them.", "values": {"sites": {"Mg": {"Vzz_1e21_V_per_m2": -0.43, "asymmetry": 0.0, "isotope": "25Mg", "quadrupole_coupling_size_MHz": 2.07, "highest_NQR_line_MHz": 0.62}, "Zr": {"Vzz_1e21_V_per_m2": -5.83, "asymmetry": 0.0, "isotope": "91Zr", "quadrupole_coupling_size_MHz": 24.8, "highest_NQR_line_MHz": 7.44}, "B": {"Vzz_1e21_V_per_m2": 2.78, "asymmetry": 0.0, "Vzz_axis": "along c", "isotope": "11B", "quadrupole_coupling_size_MHz": 2.72, "highest_NQR_line_MHz": 1.36}, "O": {"Vzz_1e21_V_per_m2": -5.73, "asymmetry": 0.91, "isotope": "17O", "quadrupole_coupling_size_MHz": 3.55, "highest_NQR_line_MHz": 0.952}}}, "structure": {"cell": {"a": 4.753, "c": 15.169}, "sites": [["Mg", "3a", 0, 0, 0], ["Zr", "3b", 0, 0, 0.5], ["B", "6c", 0, 0, 0.2515], ["O", "18f", 0.0021, 0.2908, 0.2502]], "relaxed_in": "r²SCAN", "starting_structure": "a calculated one, made by putting other elements into a structure from the Materials Project or the Crystallography Open Database and relaxing it with the learned potential PET-OMat"}, "ground_state": {"method": "r²SCAN", "program": "dft", "energy_above_hull_meV_per_atom": 16, "magnetic_order": "none"}, "notes_on_the_results": {"notes": ["By Löwdin's projections, B's p orbital along the axis of Vzz holds 0.51 electrons, and the two across it 0.64 each on average. These counts move charge from anions to cations, so they compare only between sites with like neighbours, and to about 0.03 electron. In our tests an imbalance of under 0.2 electron followed the gradient poorly.", "Where the asymmetry is near 1, Vzz's sign and axis say little."]}, "run_times": {"this_property": ["r²SCAN single point with electric field gradients (10 atoms, 432 k-points): 7 s on 4 vCPUs (AMD EPYC).", "r²SCAN single point (10 atoms, 432 k-points): 8 s on 4 vCPUs (AMD EPYC).", "Together these used 60 vCPU-seconds."]}}